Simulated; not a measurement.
{"material": "amorphous Hf₅₁Zr₄₉ oxynitride with 5% N", "family": "amorphous high-κ oxides", "design": {"base": "Hf", "second": "Zr", "second_percent": 49, "third": null, "third_percent": 0, "fourth": null, "fourth_percent": 0, "nitrogen": 5}, "nominal_atomic_percent": {"Hf": 17.28, "N": 3.31, "O": 62.81, "Zr": 16.6}, "method": "One cell of this glass, which learned potentials quenched from the melt and DFT then relaxed. One cell's values scatter about the glass's. Springs kept the hot anions from pairing. So fast a quench leaves more disorder than a real glass has, and the composition may really crystallise or unmix. VASP then calculated the cells in r²SCAN+rVV10 at one k-point, without spin. A cell counts as relaxed if no force is over 0.15 eV/Å. A learned potential proposes how the ions follow a strain or a field, and directions in which it slides are pinned. That can leave one cell's modulus a fifth too high. The moduli are Voigt's averages, an upper bound. Neighbours are counted within 1.32 times the cation's usual distance to its three nearest anions, and their means are over the cations. The mean bond length averages each kind of bond's median. The formation energy is from the elements' crystals and molecules, whose runs had their own cutoff and k-meshes, with no correction. The electrons' responses are plain r²SCAN's. The spectrum is of independent electrons on a finer mesh, with the empty bands raised by HSE06's shift. Tauc's line is fitted where α is 30,000 to 200,000 per cm, and no gap is given where it ends well below the cells' lowest transitions. The index is at 633 nm, from ε∞ in a finite field, with that spectrum's dispersion.", "check_against_measurements": {"summary": "Against measurements on dense films and bulk glasses of oxides and oxynitrides, this method's mean error, and its root-mean-square error in a change, were: density 1% low and 5% (45 cases); Young's modulus 18% low and 21% (29 cases); index 1% high and 3% (34 cases); dielectric constant κ 3% low and 37% (76 cases); Tauc gap 13% low and 23% (31 cases, and 1 with no value). Over amorphous materials of all sorts, they were 1% high and 2% for 50 bond lengths, and 1% high and 13% for 53 coordination numbers. No formation energy or thermal conductivity was compared.", "properties": {"density": {"bar": "met", "least_change_taken_as_resolved": "12%"}, "Young's modulus": {"bar": "missed, with an error in a change of 21% (23% among films), against a bar of 11% and 64% for predicting no change", "least_change_taken_as_resolved": "26%"}, "refractive index": {"bar": "missed, with an error in a change of 4.1% among films, against a bar of 3.5% and 19% for predicting no change", "least_change_taken_as_resolved": "7%"}, "dielectric constant κ": {"bar": "missed, with an error in a change of 37% (45% among films), against a bar of 15% and 90% for predicting no change", "least_change_taken_as_resolved": "57%"}, "Tauc gap": {"bar": "missed, with an error in a change of 23%, against a bar of 9% and 39% for predicting no change", "least_change_taken_as_resolved": "26%"}, "mean bond length": {"bar": "missed, with an error in a change of 2.7% among films, against a bar of 2% and 22% for predicting no change", "least_change_taken_as_resolved": "4%"}, "mean coordination number": {"bar": "missed, with an error in a change of 13% (15% among films), against a bar of 10% and 69% for predicting no change", "least_change_taken_as_resolved": "17%"}}}, "known_limit": "In the comparison with measurements, five of nine films with much La or Zr had a calculated κ of 1.6 to 1.8 times the measured one, though two of LaLuO₃ had a third too little. So a rise in κ that comes from adding either may not be real.", "atoms_in_the_cell": {"Hf": 18, "N": 4, "O": 64, "Zr": 17}, "density_g_per_cm3": 7.954, "youngs_modulus_gpa": 169.744, "mean_coordination": 6.686, "mean_bond_length_angstrom": 2.13, "formation_energy_ev_per_atom": -3.577, "static_dielectric_constant": 25.325, "refractive_index": 2.247, "tauc_gap_ev": 4.127, "bulk_modulus_gpa": 172.922, "shear_modulus_gpa": 63.508, "electronic_dielectric_constant": 4.856, "hse06_gap_between_levels_at_gamma_ev": 4.389, "failures": [], "structure_from_the_learned_potential": {"cubic_cell_side_angstrom": 10.701, "positions_angstrom": {"Hf": [[8.047, 2.485, 6.76], [7.58, 9.96, 8.925], [2.075, 6.552, 9.821], [0.209, 2.864, 2.444], [7.54, 8.817, 1.249], [9.877, 0.764, 4.369], [3.245, 6.264, 6.54], [3.65, 8.036, 1.688], [1.611, 8.795, 4.265], [10.395, 1.44, 8.692], [5.938, 4.174, 8.9], [8.148, 4.27, 4.085], [0.093, 6.031, 1.813], [7.89, 1.71, 0.929], [5.048, 0.045, 0.864], [0.27, 4.83, 6.482], [9.423, 7.496, 9.757], [4.825, 0.897, 8.38]], "N": [[9.006, 8.667, 7.996], [5.714, 9.461, 8.184], [9.686, 1.199, 2.147], [7.448, 8.083, 10.029]], "O": [[4.214, 4.528, 7.401], [6.512, 3.304, 0.027], [0.728, 10.413, 7.711], [1.622, 3.3, 6.405], [2.419, 4.482, 10.154], [4.281, 2.809, 9.419], [2.185, 8.128, 6.235], [5.412, 8.667, 0.68], [6.461, 6.17, 8.06], [4.88, 6.613, 2.312], [7.327, 7.739, 2.928], [4.352, 5.207, 4.88], [1.626, 5.591, 7.879], [3.266, 10.358, 7.617], [1.763, 1.662, 8.674], [10.345, 1.588, 6.508], [2.867, 8.441, 10.51], [1.779, 5.596, 5.256], [5.337, 5.638, 10.32], [4.919, 7.377, 6.101], [3.78, 2.382, 4.308], [7.87, 3.784, 8.455], [7.582, 6.183, 5.16], [6.044, 2.401, 7.528], [9.734, 2.934, 4.049], [3.03, 7.512, 3.648], [7.695, 3.231, 2.238], [8.152, 5.629, 0.284], [4.495, 1.684, 1.792], [1.159, 1.517, 4.243], [0.813, 8.114, 9.028], [3.628, 1.992, 6.985], [5.633, 0.187, 5.79], [10.018, 6.912, 5.979], [5.299, 8.931, 4.184], [0.111, 6.064, 10.421], [9.241, 2.272, 10.239], [1.941, 2.088, 1.644], [6.762, 10.677, 2.097], [6.498, 5.117, 3.262], [9.301, 6.001, 8.366], [0.479, 0.063, 10.324], [8.986, 9.69, 3.305], [1.234, 4.649, 2.867], [4.082, 4.313, 1.93], [6.771, 3.28, 5.292], [2.16, 6.562, 1.337], [3.623, 7.02, 8.503], [3.684, 0.361, 10.092], [8.079, 0.978, 5.162], [8.457, 0.902, 8.083], [8.54, 10.356, 0.205], [10.23, 4.114, 1.095], [1.259, 10.06, 2.686], [9.637, 8.103, 1.083], [2.847, 10.417, 4.969], [9.276, 5.759, 3.171], [7.774, 8.645, 5.496], [0.001, 9.636, 5.272], [6.342, 0.7, 10.072], [9.092, 4.175, 6.095], [0.316, 7.553, 3.329], [0.016, 3.547, 8.45], [3.725, 9.974, 2.239]], "Zr": [[0.148, 8.561, 7.075], [4.419, 9.365, 6.154], [4.801, 3.216, 5.745], [2.496, 3.527, 8.298], [5.516, 7.555, 9.297], [6.47, 4.923, 1.28], [2.085, 10.007, 9.322], [9.098, 7.641, 4.111], [3.454, 3.057, 0.638], [2.923, 0.969, 3.174], [8.019, 6.963, 7.014], [9.364, 4.354, 9.852], [6.936, 10.112, 4.364], [1.764, 1.18, 6.326], [3.012, 5.435, 3.302], [5.807, 6.866, 4.205], [10.379, 10.167, 1.413]]}}, "structure_relaxed_by_dft": {"cubic_cell_side_angstrom": 10.685, "positions_angstrom": {"Hf": [[8.046, 2.485, 6.752], [7.576, 9.949, 8.906], [2.074, 6.537, 9.802], [0.211, 2.867, 2.46], [7.534, 8.81, 1.261], [9.858, 0.753, 4.345], [3.241, 6.257, 6.533], [3.647, 8.02, 1.687], [1.61, 8.773, 4.267], [10.397, 1.443, 8.68], [5.935, 4.178, 8.876], [8.132, 4.261, 4.072], [0.084, 6.028, 1.803], [7.873, 1.703, 0.924], [5.038, 0.043, 0.866], [0.258, 4.842, 6.493], [9.402, 7.456, 9.74], [4.82, 0.912, 8.373]], "N": [[8.976, 8.62, 7.974], [5.696, 9.456, 8.178], [9.668, 1.183, 2.159], [7.433, 8.104, 10.02]], "O": [[4.223, 4.528, 7.392], [6.545, 3.309, 0.009], [0.729, 10.406, 7.689], [1.623, 3.305, 6.399], [2.422, 4.478, 10.143], [4.289, 2.81, 9.411], [2.172, 8.116, 6.226], [5.409, 8.655, 0.701], [6.455, 6.161, 8.061], [4.863, 6.589, 2.315], [7.318, 7.71, 2.916], [4.349, 5.199, 4.879], [1.633, 5.578, 7.876], [3.258, 10.363, 7.592], [1.775, 1.656, 8.682], [10.338, 1.603, 6.506], [2.91, 8.419, 10.471], [1.77, 5.582, 5.249], [5.317, 5.63, 10.314], [4.912, 7.368, 6.097], [3.729, 2.387, 4.316], [7.864, 3.781, 8.432], [7.571, 6.166, 5.135], [6.037, 2.406, 7.519], [9.71, 2.921, 4.063], [3.028, 7.497, 3.646], [7.678, 3.226, 2.241], [8.156, 5.659, 0.279], [4.476, 1.679, 1.793], [1.141, 1.521, 4.224], [0.813, 8.093, 9.017], [3.624, 2.009, 6.988], [5.607, 0.226, 5.768], [10.015, 6.892, 5.97], [5.288, 8.929, 4.174], [0.121, 6.035, 10.404], [9.238, 2.258, 10.228], [1.921, 2.075, 1.63], [6.751, 10.676, 2.092], [6.476, 5.098, 3.263], [9.308, 5.967, 8.347], [0.491, 0.062, 10.299], [8.95, 9.665, 3.286], [1.218, 4.646, 2.864], [4.075, 4.293, 1.936], [6.772, 3.256, 5.278], [2.148, 6.564, 1.336], [3.618, 7.006, 8.478], [3.68, 0.36, 10.077], [8.077, 0.958, 5.175], [8.456, 0.909, 8.077], [8.536, 10.353, 0.207], [10.2, 4.102, 1.105], [1.251, 10.052, 2.692], [9.627, 8.084, 1.075], [2.838, 10.4, 4.949], [9.26, 5.747, 3.167], [7.744, 8.618, 5.484], [10.662, 9.603, 5.248], [6.332, 0.7, 10.065], [9.068, 4.194, 6.091], [0.318, 7.545, 3.308], [0.02, 3.541, 8.442], [3.709, 9.953, 2.232]], "Zr": [[0.138, 8.568, 7.068], [4.418, 9.361, 6.142], [4.802, 3.204, 5.731], [2.501, 3.52, 8.279], [5.491, 7.558, 9.307], [6.465, 4.922, 1.278], [2.094, 9.993, 9.293], [9.087, 7.626, 4.107], [3.432, 3.051, 0.633], [2.911, 0.96, 3.157], [8.015, 6.906, 6.989], [9.349, 4.331, 9.851], [6.931, 10.104, 4.353], [1.771, 1.2, 6.297], [3.006, 5.417, 3.299], [5.794, 6.852, 4.2], [10.377, 10.148, 1.393]]}}, "run_times": ["melt and quench on the learned potential PET-MAD-S 1.6 (with VASP's single points, to correct its pressure), 6 runs (98 to 103 atoms): 6,238 to 14,722 s each on 4 vCPUs (AMD EPYC).", "r²SCAN+rVV10 relaxation in VASP, 6 runs (98 to 103 atoms): 304 to 861 s each on 16 vCPUs (AMD EPYC, Intel Xeon).", "r²SCAN response to a field in VASP, 4 runs (98 to 103 atoms): 1,084 to 2,545 s each on 16 vCPUs (AMD EPYC, Intel Xeon).", "r²SCAN+rVV10 force constants in VASP, 4 runs (98 to 103 atoms): 503 to 766 s each on 16 vCPUs (AMD EPYC, Intel Xeon).", "r²SCAN+rVV10 elastic constants in VASP, 5 runs (98 to 103 atoms): 775 to 1,563 s each on 16 vCPUs (AMD EPYC).", "HSE06 levels in VASP, 4 runs (98 to 103 atoms): 174 to 415 s each on 16 vCPUs (AMD EPYC, Intel Xeon).", "r²SCAN optical spectrum in VASP, 4 runs (98 to 103 atoms): 712 to 1,142 s each on 16 vCPUs (AMD EPYC).", "r²SCAN+rVV10 elastic constants in VASP, with no result: 1,278 s on 16 vCPUs (AMD EPYC)."]}